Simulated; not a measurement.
{"defect": "interstitial H", "place": "2.5 Å into the GaN from interface 2, the N face, (000-1), of GaN under Si₃N₄", "stack": "Si₃N₄ on the polar faces of GaN", "series": ["interstitial H in a stack of Si₃N₄ on the polar faces of GaN, by its depth at interface 2, the N face, (000-1), of GaN under Si₃N₄"], "model": "The clean cell has 292 atoms and is 11.5 × 11.5 Å in the plane. It repeats 12 Å of GaN and 11 Å of amorphous Si₃N₄, with no vacuum. In the plane the GaN has r²SCAN's lattice constant (a = 3.184 Å). The film is one small network of about 3.0 g/cm³, which stands in for the glass. 10% of its atoms are H, which its band edges and permittivity leave out. Interface 1 has 13 Ga–N bonds to the film. Interface 2 has seven N–Si bonds to the film, with three threefold N atoms left unbonded to it. Both faces' bonding was chosen by counting electrons, to fill every bond and to offset the crystal's polarisation. In r²SCAN the highest filled level, which lies mostly on N in the film, is 0.4 eV over the channel's valence edge. The cell has one twofold N atom, five fourfold N atoms and one fivefold Si atom. The cell is one of 48 networks that were annealed by switching bonds under a model of springs, with 21 H atoms on chosen sorts of site. The learned potential PET-MAD relaxed the lowest, and r²SCAN chose among eight for a low energy, a clean gap, a small field in the channel and a usual density. The cell was aged until 47 anneals and pushes with PET-MAD proposed nothing that r²SCAN put 0.01 eV lower. r²SCAN then relaxed its atoms and its period. A real interface has many local structures, and this is only one.", "method": "Plane-wave PAW DFT in our DFT code, with waves that fade out about a cutoff of 510 eV and end at 561, the one k-point (¼, ¼, ¼) and 0.01 eV of Gaussian smearing. The meta-GGA r²SCAN and the screened hybrid HSE06 each relaxed all the atoms, at a fixed lattice. The learned potential PET-MAD, which knows no charge, relaxed 70 starts near this site and proposed 32 forms. Rough neutral single points, and then the relaxed states' orbitals, suggested which charges could be stable with the Fermi level between about 0.0 and 3.5 eV on HSE06's scale below. No charge past ±4 was tried, nor past ±2 in a cell that differs from the clean one only by an O atom or an added H. r²SCAN relaxed the likeliest forms, and some that were built by rule, with the charge +1, 0 or −1. In each charge that it held, it also relaxed any new form among the lowest two that another learned potential found from those forms and 32 or more distortions. That search had two rounds, whose starts and forms are counted together, repeats included. The second had more and other distortions, and handed up to twice as many forms to r²SCAN. HSE06 relaxed the lowest of them and further starts, with the charge +1, 0 or −1. Each charge's lowest state was then solved again, in every functional, with a free spin and a search for lower electronic states. A charge counts only if it stays at the defect. Its periodic images are removed by this study's own solution of Komsa and Pasquarello's model, with a Gaussian charge and a fitted dipole between layers of calculated permittivity, lined up at the far atoms. As a check, HSE06 relaxed each state again in a cell of twice the area, without that search. A layer's band edges are calculated apart, in the same functional on a k-mesh, and lined up by the potential at its inner atoms. They are the bulk material's, and lack a thin layer's confinement, though a monolayer's are those of the lone sheet. A crystal's have r²SCAN's shift from spin–orbit coupling, which nothing else has, and a glass's lie in the tails of its bands. No energy has vibrations or temperature.", "known_errors": "Against 10 measured levels of dangling bonds at Si and SiC under SiO₂, HSE06 was 0.58 eV off on average (28% of the gap). That failed our check, as it did no better between like cases than predicting no change. On Si its +1/0 levels were on average 0.31 eV too low (28%), and its 0/−1 levels 0.13 eV too high (12%). On SiC those of a C adatom over a second-layer C, which may not be the measured centre, were 2.01 eV too high (62%). On the hollow site, which was tried afterwards, its +1/0 level was 0.43 eV too low (13%), and its 0/−1 level 0.92 eV too high (28%). Against 46 measured levels of main-group defects in bulk crystals, placed in the middle of such stacks' channels, HSE06 gave a value for 43, and was 0.13 eV off on average (7% of the gap). That missed our marks, but beat predicting no change between like cases. Against 24 measured levels of transition metals placed likewise, HSE06 was 0.18 eV off on average (13% of the gap). That passed our check. Against 9 measured levels in insulators, which are less surely assigned, HSE06 gave a value for 7, and was 0.54 eV off on average (8% of the insulator's calculated gap), mostly too low. That missed our marks, but beat predicting no change between like cases. Against 36 measured valence offsets at insulators, HSE06 was 0.73 eV off on average (36% of their size), mostly too low. That missed our marks, but beat predicting no change between like cases. HSE06's isotropic hyperfine couplings were a median of 22% from 9 measured ones. That missed our marks, but beat predicting no change between like cases. This stack's HSE06 barrier for holes from amorphous Si₃N₄ into GaN, at its (0001) face, is 0.10 eV (23%) over the median of 4 laboratories' measurements, which span 1.6 eV. This stack's HSE06 barrier for holes from GaN into amorphous Si₃N₄, at its (000-1) face, is 0.51 eV (11% of the latter layer's calculated gap) under the median of 2 laboratories' measurements. At the nitride's K centre (a dangling bond on Si with three N behind it), HSE06 had the neutral's spin on that Si, as measured, at 6 of 6 sites, and the measured negative U at 2 of 6 sites (with no value at 1). The mean of its two levels was 1.22 eV too low (27% of the gap). This is no independent check. A 4×4 k-mesh moved r²SCAN's formation energies of seven defects by up to 0.03 eV (about 1%) in a stack on Si that is 12 Å wide, and a Si vacancy's by 0.18 eV (about 5%) in one of 11 Å. The search for forms had one round unless the method says two, and it can miss a lower one, above all in a glass. After one round, a harder search put some charge over 0.1 eV lower in r²SCAN in 18 of 70 random defects, by 0.55 eV on average (19% of those formation energies) and up to 1.3. After two, a third round did so in 8 of 50 others, by 0.47 eV on average (23% of those formation energies) and up to 1.0. A state with fewer than two unpaired electrons had our DFT code's light search for lower electronic states, and its standard one lowered none of 180 such states. In 139 defects, VASP's r²SCAN levels on the same structures differed by 0.02 eV on average (0.8% of the first layer's HSE06 gap).", "notes": ["In HSE06's charge 0 the H is no atom or hydride, but still a proton on an anion, and each electron beyond charge +1 lies on the stack's own atoms beside it.", "In HSE06 the valence band of amorphous Si₃N₄ reaches into the gap of GaN, to 0.27 eV, so a level or a Fermi level under that lies in that band.", "At a level outside the gap of GaN, one of the two charges would in time give its carrier to those bands. It stays at the defect here, since this thin cell's gap is wider or its own atoms hold it."], "conventions": "Edges, levels and orbitals count from each functional's own valence edge of GaN, where that layer comes nearest to the defect. A formation energy has the Fermi level there, and exchanges atoms with H₂ molecules. Atoms keep their numbers in the clean stack. The near atoms' places count from the defect's centre, with z across the layers. Each is at its periodic image nearest that, so a bond may cross the cell's edge. An IAO charge is an atom's charge in our DFT code's intrinsic atomic orbitals. A distortion includes any shift of whole layers against each other, which so small a cell can exaggerate.", "band_edges_eV": {"HSE06": {"GaN": {"valence": 0.0, "conduction": 3.21}, "amorphous Si₃N₄": {"valence": 0.27, "conduction": 4.71}}, "HISS": {"GaN": {"valence": 0.0, "conduction": 4.06}, "amorphous Si₃N₄": {"valence": 0.2, "conduction": 5.48}}, "TASK": {"GaN": {"valence": 0.0, "conduction": 3.11}, "amorphous Si₃N₄": {"valence": 0.34, "conduction": 4.85}}, "r²SCAN": {"GaN": {"valence": 0.0, "conduction": 2.36}, "amorphous Si₃N₄": {"valence": 0.36, "conduction": 3.91}}, "G₀W₀ from HSE06, in the bulk crystal, on HSE06's scale, with no like correction to the defect's levels": {"known_error": "G₀W₀'s edges aren't shown to be better than the hybrids'. It has no vertex terms or vibrations, its gap of Si is 1.41 eV, or 26% over the 1.12 measured at room temperature, and a start from r²SCAN made seven crystals' gaps 6 to 15% narrower.", "GaN": {"valence": -0.8, "conduction": 3.11}}}, "lowest held charges as the Fermi level rises through the gap of GaN": {"HSE06": ["+1", "−1"], "HISS": ["+1", "−1"], "TASK": ["+1", "−1"], "r²SCAN": ["+1"]}, "charge_transition_levels": [{"charges": "+1/0", "eV": {"HSE06": 3.37, "HISS": 3.74, "TASK": 3.15, "r²SCAN": 2.75}, "against GaN": {"over the conduction edge": ["HSE06", "TASK", "r²SCAN"], "in the gap": ["HISS"]}, "in_HSE06": {"both_charges_can_be_the_lowest": false, "mass_weighted_distortion_angstrom_root_u": 9.4, "note": "The two charges differ in their bonds, so the distortion and any relaxation energy include that rebonding, which may have a barrier.", "from the edges of GaN, eV": {"over_valence": 3.37, "under_conduction": -0.16}, "from the edges of amorphous Si₃N₄, eV": {"over_valence": 3.1, "under_conduction": 1.34}, "at the fixed atoms of charge 0": {"vertical_level_eV": 2.01, "relaxation_energy_eV": 1.35}, "eV in a cell of twice the area": 3.37}}, {"charges": "+1/−1", "eV": {"HSE06": 3.08, "HISS": 3.49, "TASK": 2.64, "r²SCAN": 2.45}, "against GaN": {"in the gap": ["HSE06", "HISS", "TASK"], "over the conduction edge": ["r²SCAN"]}, "in_HSE06": {"both_charges_can_be_the_lowest": true, "mass_weighted_distortion_angstrom_root_u": 5.0, "note": "The two charges differ in their bonds, so the distortion and any relaxation energy include that rebonding, which may have a barrier.", "from the edges of GaN, eV": {"over_valence": 3.08, "under_conduction": 0.13}, "from the edges of amorphous Si₃N₄, eV": {"over_valence": 2.82, "under_conduction": 1.63}, "eV in a cell of twice the area": 3.09}}, {"charges": "0/−1", "eV": {"HSE06": 2.8, "HISS": 3.25, "TASK": 2.12, "r²SCAN": 2.15}, "against GaN": {"in the gap": ["HSE06", "HISS", "TASK", "r²SCAN"]}, "in_HSE06": {"both_charges_can_be_the_lowest": false, "mass_weighted_distortion_angstrom_root_u": 10.4, "note": "The two charges differ in their bonds, so the distortion and any relaxation energy include that rebonding, which may have a barrier.", "from the edges of GaN, eV": {"over_valence": 2.8, "under_conduction": 0.41}, "from the edges of amorphous Si₃N₄, eV": {"over_valence": 2.53, "under_conduction": 1.91}, "at the fixed atoms of charge −1": {"vertical_level_eV": 0.86, "relaxation_energy_eV": 1.94}, "eV in a cell of twice the area": 2.81}}], "U = E(q+1) + E(q−1) − 2E(q), in eV, by q": {"0": {"HSE06": -0.57, "HISS": -0.49, "TASK": -1.03, "r²SCAN": -0.59}}, "charge_states": [{"charge": "+1", "formation_energy_eV": {"HSE06": -1.7, "HISS": -2.1, "r²SCAN": -1.04}, "in_HSE06": {"net_spin_moment_mu_B": 0, "atoms": [{"atom": "H293", "bonds_angstrom": {"N7": 1.017}, "iao_charge": 0.27}], "new_bonds_angstrom": {"N7–H293": 1.02}, "largest_move_of_a_host_atom_angstrom": {"within 5 Å": 0.58, "beyond": 0.08}, "included_correction_for_periodic_images_eV": 0.11, "near_atoms_angstrom": {"N40": [0.19, 0.05, 0.7], "Ga25": [0.31, 0.09, -1.35], "H293": [-1.43, -0.41, -0.5], "N7": [-1.59, -0.47, -1.5], "Ga52": [-1.6, -0.46, 1.51], "Ga55": [0.61, 1.82, 1.44], "Ga54": [1.49, -1.22, 1.45], "N10": [0.6, 1.97, -1.88], "N9": [1.58, -1.23, -2.13], "N35": [-2.95, 0.8, 0.82], "N34": [-2.07, -2.25, 0.85], "N45": [1.06, -2.98, 0.75], "N41": [-0.73, 3.09, 0.83], "Ga19": [-2.11, -2.3, -1.1], "Ga20": [-3.01, 0.81, -1.13], "Ga26": [-0.75, 3.11, -1.08], "N31": [3.23, -0.71, 0.78]}}, "change of HSE06's formation energy in a cell of twice the area, eV": 0.0, "higher_forms_without_the_electronic_search": {"HSE06": [{"eV_higher": 0.05, "net_spin_moment_mu_B": 0, "new_bonds_angstrom": {"Ga19–N263": 2.17, "N34–H293": 1.01}, "broken_bonds_angstrom": {"Ga19–N34": 3.24}}], "r²SCAN": [{"eV_higher": 0.03, "net_spin_moment_mu_B": 0, "new_bonds_angstrom": {"Ga19–N263": 2.18, "N34–H293": 1.01}, "broken_bonds_angstrom": {"Ga19–N34": 3.22}}, {"eV_higher": 0.17, "net_spin_moment_mu_B": 0, "new_bonds_angstrom": {"N40–H293": 1.02}, "broken_bonds_angstrom": {"Ga25–N40": 3.07}}, {"eV_higher": 0.75, "net_spin_moment_mu_B": 0, "new_bonds_angstrom": {"N40–H293": 1.02, "Ga52–H293": 1.94}, "broken_bonds_angstrom": {"N40–Ga52": 2.75}}]}}, {"charge": "0", "formation_energy_eV": {"HSE06": 1.67, "HISS": 1.64, "r²SCAN": 1.7}, "in_HSE06": {"net_spin_moment_mu_B": 1, "atoms": [{"atom": "H293", "bonds_angstrom": {"N40": 1.016}, "iao_charge": 0.28}, {"atom": "Ga25", "bonds_angstrom": {"N7": 1.825, "N9": 2.106, "N10": 2.114, "Si221": 2.498}, "bond_angles_degrees": [47.1, 106.0, 108.4, 114.7, 119.8, 138.8], "iao_charge": 0.57, "iao_charge_in_the_clean_stack": 0.83}, {"atom": "N40", "bonds_angstrom": {"H293": 1.016, "Ga55": 1.936, "Ga54": 1.945, "Ga52": 1.956}, "bond_angles_degrees": [97.5, 108.1, 108.3, 113.1, 114.1, 114.3], "iao_charge": -0.82, "iao_charge_in_the_clean_stack": -0.85}], "new_bonds_angstrom": {"Ga25–Si221": 2.5, "N40–H293": 1.02}, "broken_bonds_angstrom": {"Ga25–N40": 3.34}, "largest_move_of_a_host_atom_angstrom": {"within 5 Å": 1.05, "beyond": 0.1}, "hirshfeld_spins": {"Ga25": 0.32, "Si221": 0.12, "N9": 0.09, "N244": 0.08}, "hyperfine_couplings_MHz": [{"atom": "Ga25", "isotope": "Ga-69", "isotropic": 2450.6, "principal_values": [2358.8, 2364.4, 2628.6]}, {"atom": "N244", "isotope": "N-14", "isotropic": 30.1, "principal_values": [26.0, 26.3, 38.1]}, {"atom": "N183", "isotope": "N-14", "isotropic": 30.0, "principal_values": [27.1, 27.6, 35.3]}, {"atom": "N9", "isotope": "N-14", "isotropic": 25.1, "principal_values": [20.4, 20.5, 34.4]}], "localised_orbitals": [{"eV": 2.28, "spin": "up", "filling": 1.0, "share_on_the_near_atoms": 0.52, "largest_shares": {"Ga25": 0.28, "Si221": 0.09, "N244": 0.09, "N9": 0.09}}], "included_correction_for_periodic_images_eV": 0.0, "near_atoms_angstrom": {"H293": [0.0, 0.0, 0.0], "N40": [0.12, 0.04, 1.01], "N7": [-1.61, -0.48, -1.48], "Ga52": [-1.69, -0.48, 1.51], "Ga25": [-0.07, -0.01, -2.32], "Ga55": [0.59, 1.85, 1.49], "Ga54": [1.49, -1.26, 1.5], "N10": [0.58, 1.97, -1.95], "N9": [1.61, -1.29, -2.22], "Ga19": [-2.09, -2.21, -1.03], "Ga20": [-2.94, 0.75, -1.08], "N35": [-2.99, 0.81, 0.87], "N34": [-2.11, -2.28, 0.91], "N45": [1.03, -2.98, 0.74], "N41": [-0.74, 3.09, 0.83], "Ga26": [-0.74, 3.08, -1.11], "N31": [3.19, -0.72, 0.77], "Si221": [1.48, -0.93, -4.05]}}, "change of HSE06's formation energy in a cell of twice the area, eV": 0.0, "higher_forms_without_the_electronic_search": {"HSE06": [{"eV_higher": 0.22, "net_spin_moment_mu_B": 1, "new_bonds_angstrom": {"Ga25–H293": 1.91, "N40–H293": 1.04}, "broken_bonds_angstrom": {"Ga25–N40": 2.94}}], "r²SCAN": [{"eV_higher": 0.17, "net_spin_moment_mu_B": 1, "new_bonds_angstrom": {"Ga25–H293": 1.88, "N40–H293": 1.05}, "broken_bonds_angstrom": {"Ga25–N40": 2.93}}, {"eV_higher": 1.02, "net_spin_moment_mu_B": 1, "new_bonds_angstrom": {"Ga25–H293": 1.79}}, {"eV_higher": 1.08, "net_spin_moment_mu_B": 1, "new_bonds_angstrom": {"Ga25–H293": 1.81}}]}}, {"charge": "−1", "formation_energy_eV": {"HSE06": 4.47, "HISS": 4.88, "r²SCAN": 3.86}, "in_HSE06": {"net_spin_moment_mu_B": 0, "atoms": [{"atom": "H293", "bonds_angstrom": {"Ga25": 1.641, "Ga16": 1.931}, "bond_angles_degrees": [120.2], "iao_charge": -0.21}], "new_bonds_angstrom": {"Ga16–H293": 1.93, "Ga25–H293": 1.64}, "largest_move_of_a_host_atom_angstrom": {"within 5 Å": 0.3, "beyond": 0.08}, "localised_orbitals": [{"eV": 1.13, "spin": "both", "filling": 1.0, "share_on_the_near_atoms": 0.75, "largest_shares": {"H293": 0.24, "N40": 0.13, "N9": 0.11, "N10": 0.06}}], "included_correction_for_periodic_images_eV": 0.11, "near_atoms_angstrom": {"N40": [0.1, 0.04, 0.9], "Ga25": [0.25, 0.1, -1.19], "H293": [1.77, 0.39, -0.66], "Ga52": [-1.64, -0.47, 1.48], "N7": [-1.51, -0.45, -1.66], "Ga54": [1.48, -1.21, 1.46], "Ga55": [0.59, 1.8, 1.47], "N10": [0.54, 2.05, -1.91], "N9": [1.66, -1.4, -2.26], "Ga19": [-2.03, -2.15, -1.07], "Ga20": [-2.86, 0.72, -1.12], "N35": [-2.97, 0.81, 0.85], "N34": [-2.08, -2.26, 0.88], "N45": [1.06, -2.98, 0.73], "N41": [-0.73, 3.1, 0.84], "Ga26": [-0.76, 3.15, -1.09], "N31": [3.24, -0.74, 0.83], "Ga16": [3.23, -0.76, -1.2]}}, "change of HSE06's formation energy in a cell of twice the area, eV": 0.01, "higher_forms_without_the_electronic_search": {"r²SCAN": [{"eV_higher": 0.12, "net_spin_moment_mu_B": 0, "new_bonds_angstrom": {"Ga25–H293": 1.68, "Ga30–H293": 1.67}}, {"eV_higher": 0.28, "net_spin_moment_mu_B": 0, "new_bonds_angstrom": {"Ga17–H293": 1.84, "Ga19–H293": 1.73, "Ga20–H293": 1.83}}, {"eV_higher": 0.32, "net_spin_moment_mu_B": 0, "new_bonds_angstrom": {"Ga25–Si221": 2.36, "N40–H293": 1.02}, "broken_bonds_angstrom": {"N9–Ga25": 2.64, "N10–Ga25": 2.58, "Ga25–N40": 3.78}}, {"eV_higher": 0.4, "net_spin_moment_mu_B": 0, "new_bonds_angstrom": {"Ga20–H293": 1.94, "Ga25–H293": 1.78, "Ga26–H293": 1.73}}, {"eV_higher": 0.71, "net_spin_moment_mu_B": 0, "new_bonds_angstrom": {"Ga27–H293": 1.83, "Ga29–H293": 1.8, "Ga30–H293": 1.86}}, {"eV_higher": 1.02, "net_spin_moment_mu_B": 0, "new_bonds_angstrom": {"Ga25–H293": 1.82, "N40–H293": 1.06}, "broken_bonds_angstrom": {"Ga25–N40": 2.88}}]}}], "agreement_of_the_functionals": {"formation_energies_of_one_sign": "3 of 3"}, "run_times": ["r²SCAN relaxation in our DFT code, 31 runs (292 to 293 atoms): 60 to 474 s each on 16 vCPUs (AMD EPYC, Intel Xeon).", "search of the defect's forms with the learned potential PET-MAD, 2 runs (293 atoms): 505 to 579 s each on 16 vCPUs (AMD EPYC, Intel Xeon).", "r²SCAN single point with a search for lower states in our DFT code, 4 runs (292 to 293 atoms): 124 to 1,008 s each on 16 vCPUs (AMD EPYC, Intel Xeon).", "r²SCAN rough single points on the proposed forms in our DFT code, 8 runs (293 atoms): 91 to 355 s each on 16 vCPUs (AMD EPYC, Intel Xeon).", "relaxations with a learned potential, and not DFT, 6 runs (293 atoms): 9 to 12 s each on one shared H100.", "HSE06 relaxation in our DFT code, 4 runs (292 to 293 atoms): 431 to 520 s each on 16 vCPUs (AMD EPYC, Intel Xeon).", "HSE06 single point with a search for lower states in our DFT code, 6 runs (292 to 293 atoms): 599 to 4,928 s each on 32 vCPUs (AMD EPYC, AMD EPYC 9755, Intel Xeon).", "HSE06 relaxation in our DFT code, 2 runs (293 atoms): 395 to 975 s each on 32 vCPUs (AMD EPYC, AMD EPYC 9755).", "HISS single point with a search for lower states in our DFT code, 4 runs (292 to 293 atoms): 620 to 4,323 s each on 32 vCPUs (AMD EPYC, AMD EPYC 9755).", "TASK single point with a search for lower states in our DFT code, 4 runs (292 to 293 atoms): 135 to 448 s each on 16 vCPUs (AMD EPYC, Intel Xeon).", "HSE06 relaxation in our DFT code, 2 runs (584 to 585 atoms): 44 to 100 s each on one H100.", "HSE06 relaxation in our DFT code, 2 runs (585 atoms): 1,071 to 1,214 s each on 60 vCPUs (Intel Xeon)."]}